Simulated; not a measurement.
{"formula": "Gd2CuO4", "space_group": "I4/mmm", "property": "relaxed structure and ground state", "method": {"name": "PBE0", "program": "dft", "in_general": "The crystal is relaxed with density functional theory in a plane-wave PAW code, using PBE0, a hybrid functional with a quarter of exact exchange, with spin. DFT starts from a learned potential's guess (PET-MAD or PET-OMat) where that lies near the starting structure, and from the starting structure too where the guess goes far. A few collinear magnetic orders are tried wherever a moment survives, and the relaxation keeps the starting symmetry unless such an order lowers it. All this is at 0 K, for perfectly ordered crystals, without zero-point energy, spin–orbit coupling, a Hubbard U or long-range dispersion forces. Here r²SCAN relaxes each crystal first and searches its magnetic orders. PBE0 then relaxes it again on a coarser k-mesh, and its energy is corrected to the usual mesh by the change that r²SCAN shows between the two. In HSE06, where we tested it, that leaves an error of about 2 meV per atom in an insulator, and up to 20 in a metal. Where both functionals give a crystal no moments and a gap of over 0.15 eV, and r²SCAN shows that the coarser mesh displaces its structure, that is corrected in the same way."}, "structure": {"cell": {"a": 3.887, "c": 11.86}, "sites": [["Gd", "4e", 0, 0, 0.3497], ["Cu", "2a", 0, 0, 0], ["O", "4c", 0, 0.5, 0], ["O", "4d", 0, 0.5, 0.25]], "relaxed_in": "PBE0", "starting_structure": "a calculated one from the Materials Project", "before_relaxation": {"space_group": "I4/mmm", "cell": {"a": 3.881, "c": 11.863}, "sites": [["Gd", "4e", 0, 0, 0.3501], ["Cu", "2a", 0, 0, 0], ["O", "4c", 0, 0.5, 0], ["O", "4d", 0, 0.5, 0.25]]}}, "values": {"volume_Å3_per_atom": 12.8, "density_g_per_cm3": 8.19, "formation_energy_eV_per_atom": -2.735, "band_gap_eV": 3.23, "least_direct_gap_eV": 3.82, "magnetic_order": "antiferromagnetic", "net_spin_moment_μB_per_formula_unit": 0.0, "largest_atomic_spin_moment_μB": 6.86}, "notes_on_the_results": {"notes": ["Relaxed Gd₂CuO₄: space group I4/mmm, 7 atoms in the primitive cell, 12.80 Å³ per atom, 8.19 g/cm³", "Neighbours: Gd has 8 O (4 at 2.27 and 4 at 2.64 Å) [GdO₈ cube]. Cu has 4 O at 1.94 Å [CuO₄ square]. O1 has 2 Cu at 1.94 Å (180° apart) and 4 Gd at 2.64 Å. O2 has 4 Gd at 2.27 Å. The shortest Gd–Cu distance is 3.28 Å, Gd–Gd 3.56 Å and Cu–Cu 3.89 Å.", "Formation energy: −2.735 eV per atom, from ferromagnetic hcp Gd (space group P6_3/mmc), fcc Cu (space group Fm-3m) and O₂ molecules.", "Magnetism: antiferromagnetic, with no net moment. Cu spins are opposed in all of the Cu–Cu pairs at 3.89 Å and in none at 5.50 Å. Gd spins are parallel out to 3.56 Å, and opposed in half of the Gd–Gd pairs at 3.63 Å and in all at 3.89 Å. The pairs of Cu spins that O bridges at over 140° are Cu–O–Cu at 3.89 Å (180°), all opposed. The moments within atomic spheres, whose radii are about 0.4 of each atom's shortest bond and so grow with it, are Gd ±6.86, Cu ±0.66 μB. r²SCAN searched the magnetic orders from nine collinear starts. PBE0 ran two states with opposed spins, and the lowest was then relaxed in it, as were parallel spins. In PBE0 it lies 193 meV per Gd below them. Only one of the two has a gap, so they may differ in the state of their orbitals and not just in the coupling of their spins. Their moments differ in size, with 0.36 μB on an atom of Cu for parallel spins and 0.66 for opposed, so they may differ in their spin state too. So that difference isn't given as the energy between orders. In r²SCAN itself, the best order with opposed spins lies 27 meV per Gd below parallel spins.", "r²SCAN had relaxed the crystal to 12.75 Å³ per atom.", "Band gap (PBE0): 3.23 eV, indirect. The least direct gap is 3.82 eV. That is in the zone of the magnetic cell, which is twice as large as the crystal's primitive cell and folds its bands. On this structure r²SCAN's gap is 0.31 eV, and its least direct gap is 0.95 eV."]}, "run_times": {"this_calculation": ["r²SCAN single point, 14 runs (spin-polarised): from 19 s (7 atoms, 243 k-points, light settings) to 1.8 min (7 atoms, 1,200 k-points) on 4 vCPUs, summing to 12 min.", "r²SCAN single point, 6 runs (14 atoms, spin-polarised): from 16 s (144 k-points, light settings) to 45 s (640 k-points) on 16 vCPUs, summing to 2.6 min.", "r²SCAN relaxation, 2 runs (spin-polarised, 6 steps): 67 s (7 atoms, 400 k-points) and 2.8 min (14 atoms, 600 k-points) on 16 vCPUs.", "PBE0 single point, 7 runs (spin-polarised): from 62 s (7 atoms, 128 k-points) to 3.5 min (14 atoms, 64 k-points) on 16 vCPUs (AMD EPYC), summing to 17 min.", "PBEsol+U single point, 6 runs (spin-polarised): from 3 s (7 atoms, 32 k-points) to 10 s (14 atoms, 3×3×3 k-mesh) on 4 vCPUs, summing to 41 s.", "PBEsol+U search for the lowest filling of the orbitals, 3 runs (spin-polarised, light settings): from 5 s (7 atoms, 32 k-points) to 93 s (14 atoms, 3×3×3 k-mesh) on 4 vCPUs (Intel Xeon), summing to 1.8 min.", "PBE0 relaxation, 2 runs (14 atoms, 64 k-points, spin-polarised): 11 min (6 steps) and 12 min (5 steps) on 16 vCPUs.", "r²SCAN single point with band energies, 2 runs (14 atoms, 200 k-points, spin-polarised): 24 s (bands at 21 k-points) and 36 s (bands at 135 k-points) on 16 vCPUs (AMD EPYC).", "PBE0 single point with band energies (14 atoms, 36 k-points, bands at 6 k-points, spin-polarised): 2.3 min on 16 vCPUs (AMD EPYC).", "Together these used 14 vCPU-hours."]}}